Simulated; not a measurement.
{"molecule": "ScCl3(SMe2)", "what": "How trichloro(dimethyl sulfide)scandium ionises, takes up an electron and breaks into ions, in the gas", "formula": "C2H6Cl3SSc", "ligands": {"SMe2": "dimethyl sulfide"}, "about": "Each species is calculated as one molecule in vacuum, in its lowest form found. Molecules are chosen to fill series, and some have never been made.", "series": ["The ions of MCl3(SMe2), in the gas", "The ions of ScCl3L (L neutral), in the gas", "Ions by the loss of Cl from MCl3(SMe2), in the gas", "Ions by the loss of Cl from ScCl3L (L neutral), in the gas", "Ions by the loss of SMe2 from MCl3(SMe2), in the gas", "Ions by the loss of L from ScCl3L (L neutral), in the gas"], "method": {"program": "PySCF 2.15.1, with density fitting. Our own code converges most of its orbitals, by direct minimisation, moves the atoms, and does some of its sums in a faster order.", "structures": "Relaxed in ωB97X-D3(BJ) and def2-TZVP (def2-SVP on C and H past 12 atoms), with core potentials beyond Kr, and with diffuse s and p functions for an anion. Differences of its forces gave the harmonic vibrations. Hirshfeld's charges and spins rest on spherical, spin-restricted Hartree–Fock atoms in their ground configurations, with fractional fillings.", "search": "A neutral's shapes, conformers and spins were searched with the learned potential OrbMol-v2, and then with DFT. Each ion was relaxed in its likely spins, first in def2-SVP, from the neutral's structure, from forms that the potential proposed and, with up to 8 atoms, from stretched and bent ones. It's the lowest form that any start reached, even if its bonds changed. Other isomers weren't searched for, and may lie lower. A second search for ScCl2(SMe2)⁻ started with a neutral ligand pulled off. For ScCl3(SMe2)⁺ and ScCl3(SMe2)⁻, a low form with other bonds that the search had passed over was then tried in ωB97M-V. DFT then also relaxed ScCl3(SMe2)⁻ and ScCl2(SMe2)⁻ from the potential's forms with an S–C bond of the dimethyl sulfide broken. No neutral had such a start, so an affinity to one of those forms includes the energy of its change of bonds. Whatever its spin, such a further form is given only if, with the shared terms, it's over 0.05 eV below the first in ωB97M-V, and below it in another functional too.", "energies": "Differences of single points on those structures, with all electrons and scalar relativity (X2C), in x2c-TZVPPall with diffuse s, p and d functions (on H, x2c-TZVPall with a diffuse s). Each electronic state is the lowest found in ωB97X-D3(BJ), and the other methods start from it. Open shells are unrestricted, and so is a singlet where that was found to lower it. The main method is ωB97M-V, whose VV10 term is added after convergence, and B2GP-PLYP is a double hybrid. Each species has the spin that is lowest in ωB97M-V, unless all three other functionals put another lower. PBE0, and r²SCAN more so, tend to spread a hole or an extra electron too widely, which makes such ions too stable. An anion counts only if it holds its electron, in ωB97M-V and at its own structure, since the energy of one that doesn't depends on the basis.", "CCSD(T)": "On BHandHLYP's determinant of the same state, in x2c-QZVPPall with diffuse s to f functions (on H, x2c-TZVPPall with diffuse s and p). The empty orbitals are cut to the natural ones with fillings over about 10⁻⁴, and MP2 adds the rest. The valence is correlated, with the outer core of groups 1 to 12 and the filled d shell of groups 13 and 14. It isn't extrapolated to a complete basis.", "shared_terms": "Every method's value includes the same spin–orbit shift, from two-component X2C with Boettger's screening, in a split-valence basis, with 30% exact and 70% non-collinear Slater exchange, whose spin part is scaled where a transition metal's spin would otherwise change. In tests that scaling itself lowered a state by up to 0.14 eV (2% of an ionisation energy), and which states had it isn't recorded. The shift can also miss much of a degenerate level's lowering, which matters most in small radicals of heavy metals. Adiabatic values and thresholds are for 0 K, with the same unscaled zero-point energies. Vertical ones have none. An affinity is positive where the anion lies below the neutral.", "neutrals_whose_search_was_refined_in_PBE0-D3(BJ)_in_dft": ["ScCl3(SMe2)", "ScCl3", "Me2S"]}, "checks_against_measurements": ["On 24 measured vertical ionisation energies of transition metals' compounds (d⁰ and d¹⁰ halides and oxides, metallocenes and two carbonyls), ωB97M-V is off by a mean of 0.22 eV (2.3%), which passes the limit of 5% that was set beforehand, as do its trends. It had no case like this one, so this counts as unchecked.", "On 23 measured adiabatic ionisation energies of transition metals' compounds (small oxides, carbonyls, Cp compounds and three monofluorides), ωB97M-V is off by a mean of 0.22 eV (2.9%), which passes the limit of 5% that was set beforehand, as do its trends. It had no case like this one, so this counts as unchecked.", "On 36 measured adiabatic electron affinities of transition metals' compounds (mostly oxides and carbonyls, with only two halides), ωB97M-V is off by a mean of 0.20 eV (9.8%), which passes the limit of 12% that was set beforehand, as do its trends. It had no case like this one, so this counts as unchecked.", "On 14 measured vertical detachment energies (two thirds of them of metal halides' closed-shell anions), ωB97M-V is off by a mean of 0.13 eV (2.7%), but that is too few to judge. It gave no value for 1 more. Its mean signed error is -2.0%, and its largest is 0.22 eV. Its differences between related molecules are 17% off, and 5 of the 5 that are clearly not zero have the right sign. The other methods' mean errors are PBE0-D3(BJ) 11.1% on 14, r²SCAN-D4 15.0% on 14, B2GP-PLYP-D3(BJ) 5.4% on 14, CCSD(T) 1.2% on 14.", "On 16 measured thresholds of dissociative ionisation (of halomethanes, three hydrides and three carbonyls), ωB97M-V is off by a mean of 0.25 eV (2.1%), which passes the limit of 3% that was set beforehand, as do its trends. It had no case like this one, so this counts as unchecked.", "Vertical affinities and the other thresholds have no check of their own."], "check_of_the_search": "120 of these molecules, of up to 25 atoms, were drawn at random and calculated again from other starts, with twice the search. Of 63 main-group ones, 59 kept their ionisation energies and adiabatic affinity within 0.05 eV (about 0.5% of an ionisation energy), and in 1 a value changed by over 0.2 eV or only one search found the ion. Of 57 with a transition metal, 54 kept their ionisation energies and adiabatic affinity within 0.05 eV (about 0.5% of an ionisation energy), and in none a value changed by over 0.2 eV or only one search found the ion.", "check_in_a_second_code": "Psi4 1.11 repeated ωB97M-V's single points for 56 small molecules drawn at random, from its own first guess and with no search for the electronic state. Of 99 adiabatic ionisation energies and affinities, 88 agree within 0.02 eV (about 0.2% of an ionisation energy, or 1% of an affinity), and 9 differ by over 0.1 eV. In 8 of those Psi4's total energies are the higher, as they would be if it stopped in a higher state. The median difference is 0.3 meV. ", "doubts": ["Some of these results are doubtful; see the notes after them."], "ionisation": {"vertical_ionisation_energy": {"eV": {"ωB97M-V": 10.7, "PBE0-D3(BJ)": 10.27, "r²SCAN-D4": 9.92, "B2GP-PLYP-D3(BJ)": 10.7, "CCSD(T)": 10.82}, "agreement": "They agree on its sign, and span 0.90 eV (8% of ωB97M-V's).", "of_which_eV": {"spin–orbit": -0.01}}, "adiabatic_ionisation_energy": {"the_ion_is": "loosely held pieces", "eV": {"ωB97M-V": 9.44, "PBE0-D3(BJ)": 9.29, "r²SCAN-D4": 9.2, "B2GP-PLYP-D3(BJ)": 9.51, "CCSD(T)": 9.62}, "agreement": "They agree on its sign, and span 0.42 eV (4% of ωB97M-V's).", "of_which_eV": {"zero-point": -0.04, "spin–orbit": 0.0}}, "the_ion's_relaxation_from_the_neutral's_structure_in_ωB97M-V_eV": -1.23, "the_orbital_that_is_emptied_in_ωB97M-V": {"percent_on": {"S 3p": 74, "H 1s": 10, "Sc 3d": 4}, "rms_radius_Å": 1.7, "without_that_electron_it_is_a": "doublet"}, "notes": ["ScCl3(SMe2)⁺ has 1 stretched or broken Sc–S bond (3.98 Å). Without the long bond, its pieces are ScCl3 (Hirshfeld charge +0.21) and C2H6S (Hirshfeld charge +0.79).", "A spectrum is unlikely to show the adiabatic value, since that form is so unlike the neutral, and a barrier may lie between them.", "In ωB97M-V a doublet form of ScCl3(SMe2)⁺ with the neutral's bonds lies 0.11 eV higher at 0 K, and gives an ionisation energy of 9.55 eV."]}, "attachment": {"vertical_electron_affinity": {"eV": {"ωB97M-V": 0.26, "PBE0-D3(BJ)": 0.28, "r²SCAN-D4": 0.36, "B2GP-PLYP-D3(BJ)": -0.01, "CCSD(T)": 0.02}, "agreement": "They leave its sign open, as one is within 0.05 eV of zero, and span 0.37 eV (142% of ωB97M-V's).", "of_which_eV": {"spin–orbit": 0.0}}, "adiabatic_electron_affinity": {"the_ion_is": "loosely held pieces", "eV": {"ωB97M-V": 1.18, "PBE0-D3(BJ)": 1.14, "r²SCAN-D4": 1.34, "B2GP-PLYP-D3(BJ)": 1.22, "CCSD(T)": 1.24}, "agreement": "They agree on its sign, and span 0.20 eV (17% of ωB97M-V's).", "of_which_eV": {"zero-point": 0.23, "spin–orbit": 0.0}}, "anion's_vertical_detachment_energy": {"the_ion_is": "loosely held pieces", "eV": {"ωB97M-V": 4.78, "PBE0-D3(BJ)": 4.54, "r²SCAN-D4": 4.41, "B2GP-PLYP-D3(BJ)": 4.78, "CCSD(T)": 4.91}, "agreement": "They agree on its sign, and span 0.50 eV (10% of ωB97M-V's).", "of_which_eV": {"spin–orbit": 0.0}}, "the_ion's_relaxation_from_the_neutral's_structure_in_ωB97M-V_eV": -0.69, "the_extra_electron's_orbital_in_the_relaxed_anion_in_ωB97M-V": {"percent_on": {"S 3p": 72, "C 2p": 16, "H 1s": 4}, "rms_radius_Å": 2.1, "note": "One of the two states is a broken-symmetry singlet, which can make this orbital too local.", "without_that_electron_it_is_a": "singlet"}, "notes": ["ScCl3(SMe2)⁻ has 1 stretched or broken S–C bond (3.64 Å). Without the long bond, its pieces are CH3Cl3SSc (Hirshfeld charge -0.96) and CH3 (Hirshfeld charge -0.04).", "A spectrum is unlikely to show the adiabatic value, since that form is so unlike the neutral, and a barrier may lie between them.", "In ωB97M-V a doublet form of ScCl3(SMe2)⁻ with its dimethyl sulfide whole lies 0.27 eV higher at 0 K, and gives an affinity of 0.91 eV."]}, "breaking": {"a_threshold_is": "The least energy that an electron has to bring, for two parts at rest in their lowest forms. An ion can appear later than that, since no barrier or rate of breaking is calculated, and attachment happens only at the molecule's resonances, which aren't calculated either. A negative threshold means that the step gives out energy. To break a bond into neutrals or an ion pair, an electron usually has to excite the molecule first, which can take several eV more than the energy given. Only the breaks that are listed were calculated, and another, such as one within a ligand or the loss of H2 or HX, may need less.", "breaks": [{"parts": [{"species": "ScCl2(SMe2)", "name": "dichloro(dimethyl sulfide)scandium", "spins": {"ScCl2(SMe2)": "doublet", "ScCl2(SMe2)⁺": "singlet", "ScCl2(SMe2)⁻": "singlet"}, "in_ωB97M-V_eV": {"adiabatic ionisation energy": 6.08, "adiabatic electron affinity, to ScCl2(SMe2)⁻ (rearranged)": 3.94}, "notes": ["ScCl2(SMe2)⁻ has 1 stretched or broken C–S bond (3.71 Å) and 1 new Sc–C contact at a bonding distance (2.20 Å).", "In ωB97M-V a singlet form of ScCl2(SMe2)⁻ with its dimethyl sulfide whole, in loosely held pieces, lies 3.34 eV higher at 0 K, and gives an affinity of 0.60 eV. In the search's def2-SVP, the lowest form with the neutral's bonds is a triplet 3.5 eV above the lowest of all, and may not be a minimum."]}, {"species": "Cl", "name": "chlorine atom", "spins": {"Cl": "doublet", "Cl⁺": "triplet", "Cl⁻": "singlet"}, "in_ωB97M-V_eV": {"adiabatic ionisation energy": 12.99, "adiabatic electron affinity": 3.59}}], "thresholds": [{"bond dissociation energy at 0 K": "ScCl3(SMe2) → ScCl2(SMe2) + Cl", "eV": {"ωB97M-V": 5.26, "PBE0-D3(BJ)": 5.29, "r²SCAN-D4": 5.4, "B2GP-PLYP-D3(BJ)": 5.45, "CCSD(T)": 5.53}, "agreement": "They agree on its sign, and span 0.27 eV (5% of ωB97M-V's).", "of_which_eV": {"zero-point": -0.06, "spin–orbit": -0.04}}, {"dissociative ionisation": "e⁻ + ScCl3(SMe2) → ScCl2(SMe2)⁺ + Cl + 2 e⁻", "eV": {"ωB97M-V": 11.35, "PBE0-D3(BJ)": 11.26, "r²SCAN-D4": 11.3, "B2GP-PLYP-D3(BJ)": 11.37, "CCSD(T)": 11.43}, "agreement": "They agree on its sign, and span 0.17 eV (1% of ωB97M-V's).", "of_which_eV": {"zero-point": -0.03, "spin–orbit": -0.04}, "dissociation_energy_of_ScCl3(SMe2)⁺_into_these_in_ωB97M-V_eV": 1.91}, {"dissociative ionisation": "e⁻ + ScCl3(SMe2) → ScCl2(SMe2) + Cl⁺ + 2 e⁻", "eV": {"ωB97M-V": 18.25, "PBE0-D3(BJ)": 18.26, "r²SCAN-D4": 18.43, "B2GP-PLYP-D3(BJ)": 18.34, "CCSD(T)": 18.43}, "agreement": "They agree on its sign, and span 0.18 eV (1% of ωB97M-V's).", "of_which_eV": {"zero-point": -0.06, "spin–orbit": -0.01}, "dissociation_energy_of_ScCl3(SMe2)⁺_into_these_in_ωB97M-V_eV": 8.81}, {"dissociative attachment": "e⁻ + ScCl3(SMe2) → ScCl2(SMe2)⁻ (rearranged) + Cl", "eV": {"ωB97M-V": 1.33, "PBE0-D3(BJ)": 1.45, "r²SCAN-D4": 1.41, "B2GP-PLYP-D3(BJ)": 1.36, "CCSD(T)": 1.26}, "agreement": "They agree on its sign, and span 0.19 eV (14% of ωB97M-V's).", "of_which_eV": {"zero-point": -0.19, "spin–orbit": -0.04}, "dissociation_energy_of_ScCl3(SMe2)⁻_into_these_in_ωB97M-V_eV": 2.5}, {"dissociative attachment": "e⁻ + ScCl3(SMe2) → ScCl2(SMe2) + Cl⁻", "eV": {"ωB97M-V": 1.68, "PBE0-D3(BJ)": 1.77, "r²SCAN-D4": 1.83, "B2GP-PLYP-D3(BJ)": 1.94, "CCSD(T)": 2.01}, "agreement": "They agree on its sign, and span 0.33 eV (20% of ωB97M-V's).", "of_which_eV": {"zero-point": -0.06, "spin–orbit": 0.0}, "dissociation_energy_of_ScCl3(SMe2)⁻_into_these_in_ωB97M-V_eV": 2.86}, {"ion pair": "e⁻ + ScCl3(SMe2) → ScCl2(SMe2)⁺ + Cl⁻ + e⁻", "eV": {"ωB97M-V": 7.76, "PBE0-D3(BJ)": 7.74, "r²SCAN-D4": 7.73, "B2GP-PLYP-D3(BJ)": 7.86, "CCSD(T)": 7.91}, "agreement": "They agree on its sign, and span 0.18 eV (2% of ωB97M-V's).", "of_which_eV": {"zero-point": -0.03, "spin–orbit": 0.0}}]}, {"parts": [{"species": "ScCl3", "name": "scandium trichloride", "spins": {"ScCl3": "singlet", "ScCl3⁺": "doublet", "ScCl3⁻": "doublet"}, "in_ωB97M-V_eV": {"adiabatic ionisation energy": 10.93, "adiabatic electron affinity": 1.92}}, {"species": "Me2S", "name": "dimethyl sulfide", "spins": {"Me2S": "singlet", "Me2S⁺": "doublet"}, "in_ωB97M-V_eV": {"adiabatic ionisation energy": 8.57}, "notes": ["No form of Me2S⁻ was found that holds its electron and lies less than 1 eV above Me2S, in ωB97X-D3(BJ) and without zero-point energy."]}], "thresholds": [{"bond dissociation energy at 0 K": "ScCl3(SMe2) → ScCl3 + Me2S", "eV": {"ωB97M-V": 1.33, "PBE0-D3(BJ)": 1.38, "r²SCAN-D4": 1.36, "B2GP-PLYP-D3(BJ)": 1.47, "CCSD(T)": 1.42}, "agreement": "They agree on its sign, and span 0.14 eV (11% of ωB97M-V's).", "of_which_eV": {"zero-point": -0.05, "spin–orbit": 0.0}}, {"dissociative ionisation": "e⁻ + ScCl3(SMe2) → ScCl3⁺ + Me2S + 2 e⁻", "eV": {"ωB97M-V": 12.26, "PBE0-D3(BJ)": 12.11, "r²SCAN-D4": 12.01, "B2GP-PLYP-D3(BJ)": 12.42, "CCSD(T)": 12.48}, "agreement": "They agree on its sign, and span 0.47 eV (4% of ωB97M-V's).", "of_which_eV": {"zero-point": -0.05, "spin–orbit": 0.0}, "dissociation_energy_of_ScCl3(SMe2)⁺_into_these_in_ωB97M-V_eV": 2.82}, {"dissociative ionisation": "e⁻ + ScCl3(SMe2) → ScCl3 + Me2S⁺ + 2 e⁻", "eV": {"ωB97M-V": 9.9, "PBE0-D3(BJ)": 9.82, "r²SCAN-D4": 9.74, "B2GP-PLYP-D3(BJ)": 9.99, "CCSD(T)": 10.07}, "agreement": "They agree on its sign, and span 0.33 eV (3% of ωB97M-V's).", "of_which_eV": {"zero-point": -0.1, "spin–orbit": 0.0}, "dissociation_energy_of_ScCl3(SMe2)⁺_into_these_in_ωB97M-V_eV": 0.46}, {"dissociative attachment": "e⁻ + ScCl3(SMe2) → ScCl3⁻ + Me2S", "eV": {"ωB97M-V": -0.6, "PBE0-D3(BJ)": -0.48, "r²SCAN-D4": -0.47, "B2GP-PLYP-D3(BJ)": -0.32, "CCSD(T)": -0.33}, "agreement": "They agree on its sign, and span 0.28 eV (47% of ωB97M-V's).", "of_which_eV": {"zero-point": -0.07, "spin–orbit": 0.0}, "dissociation_energy_of_ScCl3(SMe2)⁻_into_these_in_ωB97M-V_eV": 0.58}, {"ion pair": "e⁻ + ScCl3(SMe2) → ScCl3⁻ + Me2S⁺ + e⁻", "eV": {"ωB97M-V": 7.97, "PBE0-D3(BJ)": 7.96, "r²SCAN-D4": 7.91, "B2GP-PLYP-D3(BJ)": 8.2, "CCSD(T)": 8.32}, "agreement": "They agree on its sign, and span 0.41 eV (5% of ωB97M-V's).", "of_which_eV": {"zero-point": -0.12, "spin–orbit": 0.0}}]}], "notes": ["In ωB97M-V the lowest dissociative ionisation here is e⁻ + ScCl3(SMe2) → ScCl3 + Me2S⁺ + 2 e⁻, at 9.90 eV. It's the lowest in the other methods too.", "In ωB97M-V the lowest dissociative attachment here is e⁻ + ScCl3(SMe2) → ScCl3⁻ + Me2S, at -0.60 eV. It's the lowest in the other methods too."]}, "structures": [{"species": "ScCl3(SMe2)", "spin": "singlet", "in_ωB97X-D3(BJ)": {"parts": [{"part": "Sc", "count": 1, "Hirshfeld_charge_e": 0.45}, {"part": "Cl", "count": 3, "distances_Å": {"Sc–Cl": 2.294}, "Hirshfeld_charge_e": -0.27}, {"part": "SMe2", "count": 1, "distances_Å": {"Sc–S": 2.58}, "Hirshfeld_charge_e": 0.35}], "angles_degrees": {"Cl–Sc–Cl": [117, 122], "Cl–Sc–S": [97]}, "zero_point_energy_eV": 2.234, "atoms_Å": "Sc 0.000 0.000 0.000; Cl -1.037 -0.216 -2.035; Cl 1.372 -1.631 0.847; Cl -0.974 1.430 1.520; C 0.924 3.046 -1.224; S 1.877 1.584 -0.789; C 2.599 2.068 0.786; H 0.237 3.311 -0.408; H 1.609 3.876 -1.445; H 0.347 2.793 -2.124; H 3.330 2.871 0.621; H 3.109 1.181 1.188; H 1.815 2.389 1.484"}}, {"species": "ScCl3(SMe2)⁺", "spin": "doublet", "⟨S²⟩_in_ωB97M-V": 0.75, "starts_relaxed": {"by the learned potential": 20, "by DFT": 3}, "in_ωB97X-D3(BJ)": {"parts": [{"part": "Sc", "count": 1, "Hirshfeld_charge_e": 0.74, "Hirshfeld_spin": 0.01}, {"part": "Cl", "count": 1, "distances_Å": {"Sc–Cl": 2.261}, "Hirshfeld_charge_e": -0.2, "Hirshfeld_spin": 0.0}, {"part": "Cl", "count": 1, "distances_Å": {"Sc–Cl": 2.228}, "Hirshfeld_charge_e": -0.16, "Hirshfeld_spin": 0.0}, {"part": "Cl", "count": 1, "distances_Å": {"Sc–Cl": 2.338}, "Hirshfeld_charge_e": -0.17, "Hirshfeld_spin": 0.13}, {"part": "SMe2", "count": 1, "distances_Å": {"Sc–S": 3.98}, "Hirshfeld_charge_e": 0.79, "Hirshfeld_spin": 0.85}], "angles_degrees": {"Cl–Sc–Cl": [107, 122, 123], "Cl–Sc–S": [45, 64, 140]}, "zero_point_energy_eV": 2.19, "atoms_Å": "Sc 0.000 0.000 0.000; Cl 0.476 0.584 -2.132; Cl -0.182 -2.116 0.676; Cl 0.869 1.672 1.384; C 1.563 4.031 -1.066; S 2.735 2.857 -0.440; C 3.501 3.748 0.891; H 0.921 4.389 -0.249; H 2.123 4.873 -1.504; H 0.973 3.524 -1.842; H 4.091 4.571 0.455; H 4.163 3.051 1.421; H 2.734 4.149 1.567"}}, {"species": "ScCl3(SMe2)⁻", "spin": "doublet", "⟨S²⟩_in_ωB97M-V": 0.75, "starts_relaxed": {"by the learned potential": 20, "by DFT": 4}, "in_ωB97X-D3(BJ)": {"parts": [{"part": "Sc", "count": 1, "Hirshfeld_charge_e": 0.34, "Hirshfeld_spin": 0.01}, {"part": "Cl", "count": 3, "distances_Å": {"Sc–Cl": 2.355}, "Hirshfeld_charge_e": -0.34, "Hirshfeld_spin": 0.0}, {"part": "SMe2", "count": 1, "distances_Å": {"Sc–S": 2.404}, "Hirshfeld_charge_e": -0.34, "Hirshfeld_spin": 0.98}], "angles_degrees": {"Cl–Sc–Cl": [108, 110, 112], "Cl–Sc–S": [108, 109, 110]}, "zero_point_energy_eV": 2.002, "atoms_Å": "Sc 0.000 0.000 0.000; Cl -1.636 -0.744 -1.520; Cl 1.093 -1.832 0.977; Cl -1.082 1.350 1.608; C 0.266 2.391 -1.801; S 1.607 1.298 -1.230; C 2.686 1.330 2.250; H -0.685 2.220 -1.268; H 0.544 3.441 -1.627; H 0.075 2.236 -2.873; H 3.334 2.011 1.696; H 2.906 0.261 2.259; H 1.703 1.674 2.580"}}], "notes_on_the_results": {"doubts": ["In ωB97M-V, ScCl3(SMe2) at the anion's structure is a mixture of spins (⟨S²⟩ is 0.80, against 0.00 for a pure singlet), and no energy is corrected for that."]}, "run_times": ["ωB97X-D3(BJ) relaxations of a neutral species, with its vibrations, and its single points in four functionals and with spin–orbit coupling, and its ions at that structure, its Hartree–Fock orbitals and its dipole in small fields, in PySCF, 2 runs (12 to 13 atoms): 794 to 1,868 s each on 8 vCPUs (AMD EPYC, Intel Xeon).", "CCSD(T) in a quadruple-zeta basis, in PySCF, 9 runs (13 atoms): 856 to 12,998 s each on 32 vCPUs (AMD EPYC, Intel Xeon).", "search over the ions' shapes, conformers and spins, with the learned potential OrbMol-v2, 4 runs (4 to 13 atoms): 29 to 51 s each on 4 vCPUs (AMD EPYC).", "ωB97X-D3(BJ) relaxations of a cation, with its vibrations, and its single points in four functionals and with spin–orbit coupling, in PySCF, 2 runs (12 to 13 atoms): 669 to 1,333 s each on 8 vCPUs (AMD EPYC, Intel Xeon).", "ωB97X-D3(BJ) relaxations of an anion, with its vibrations, and its single points in four functionals and with spin–orbit coupling, in PySCF, 2 runs (12 to 13 atoms): 1,297 to 3,028 s each on 8 vCPUs (AMD EPYC, Intel Xeon).", "ωB97X-D3(BJ) relaxations of a cation, with its vibrations, and its single points in four functionals and with spin–orbit coupling, in PySCF, 4 runs (1 to 13 atoms): 14 to 680 s each on 4 vCPUs (AMD EPYC).", "ωB97X-D3(BJ) relaxations of an anion, with its vibrations, and its single points in four functionals and with spin–orbit coupling, in PySCF, 5 runs (1 to 13 atoms): 13 to 3,077 s each on 4 vCPUs (AMD EPYC, Intel Xeon).", "search over shapes, conformers and spins, with the learned potential OrbMol-v2 (12 atoms): 34 s on 4 vCPUs (AMD EPYC).", "CCSD(T) in a quadruple-zeta basis, in PySCF, 8 runs (12 atoms): 287 to 6,724 s each on 16 vCPUs (AMD EPYC, Intel Xeon).", "ωB97X-D3(BJ) relaxations of an anion, with its vibrations, and its single points in four functionals and with spin–orbit coupling, in PySCF (12 atoms): 1,481 s on 16 vCPUs (AMD EPYC).", "ωB97X-D3(BJ) relaxations of a neutral species, with its vibrations, and its single points in four functionals and with spin–orbit coupling, and its ions at that structure, its Hartree–Fock orbitals and its dipole in small fields, in PySCF, 3 runs (1 to 9 atoms): 20 to 235 s each on 4 vCPUs (AMD EPYC, Intel Xeon).", "CCSD(T) in a quadruple-zeta basis, in PySCF, 5 runs (1 to 9 atoms): 6 to 142 s each on 4 vCPUs (AMD EPYC).", "CCSD(T) in a quadruple-zeta basis, in PySCF, 6 runs (4 atoms): 99 to 1,085 s each on 8 vCPUs (AMD EPYC).", "ωB97X-D3(BJ) relaxations of an anion, in PySCF (9 atoms): 109 s on 4 vCPUs (AMD EPYC).", "a repeat of two charges' ωB97M-V single points, for the orbital between them, in PySCF (13 atoms): 162 s on 8 vCPUs (Intel Xeon)."]}